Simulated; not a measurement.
{"material": "amorphous Si₇₃Y₂₇ oxynitride with 48% N", "nominal_atomic_percent": {"N": 28.83, "O": 31.23, "Si": 29.15, "Y": 10.78}, "how_its_cells_were_made": "The learned potential PET-MAD-S 1.6 cooled 6 melts of about 99 atoms (starting temperature 3800 to 4300 K) at 84 to 95 K/ps, with its pressure corrected to DFT's, to 45% of their starting temperature, and then to 300 K in a few ps. VASP, in r²SCAN+rVV10 without spin, then relaxed each glass's atoms and volume at 0 K. Springs kept the hot anions from pairing. So fast a quench leaves more disorder than a real glass has, and the composition may really crystallise or unmix.", "cells": 6, "density": {"method": "The volume that VASP's r²SCAN+rVV10 gave after the learned potential's quench.", "known_error": "It was 4% from the measured density (root mean square) in 45 oxide glasses and dense films.", "g_per_cm3": 3.61}, "thermal_conductivity": {"method": "Calculated by the harmonic theory of Allen and Feldman, in r²SCAN+rVV10 without spin, by our plane-wave PAW DFT code. That relaxed each cell's atoms again at its volume, to 0.003 eV/Å, and found its force constants by perturbation theory, at 500 eV and Γ. They were interpolated to 4×4×4 wavevectors, with the long-ranged forces of the Born charges. A mode's diffusivity sums its couplings to the others by the heat flux, and we gave that sum's delta function a Gaussian's standard deviation of 1.5 to 1.6 meV, which is four spacings of the lower half of the modes. The modes have Bose–Einstein statistics, and the structure is frozen at every temperature. Anharmonicity, the long free paths of sound waves, any electrons' heat and a film's interfaces are left out.", "known_error": "It usually reads low, and it failed its check on films. For about 55 bulk oxide glasses at room temperature, it gave a median 0.8 of the measured value, and 0.65 to 1.1 for eight in ten. About a quarter of those were measured as diffusivities, which we multiplied by our own heat capacities. For 19 oxide and nitride films the median was 0.8 too, but that range was 0.5 to 1.6, and it predicted the changes between one laboratory's films no better than assuming none. In–Zn and In–Ga–Zn oxides read 0.45 to 0.75, and no oxide of Hf or Zr could be checked. Other temperatures are nearly unchecked, and the cold values can be much lower still, as Si₃N₄'s was at 100 K.", "numerical_tests": "In tests on three to fourteen oxide cells each, other k-points, a higher cutoff or HSE06 moved the value at 300 K by under 2%. Twice the atoms moved Al₂O₃'s by 2%, and SiO₂'s by −1 ± 8%. VASP's force constants, with our own sum, agreed within 3% in two cells.", "at_300_k_w_per_m_k": 0.898, "its_standard_error_over_the_cells": 0.02, "by_cell_at_300_k_w_per_m_k": {"1": 0.914, "2": 0.847, "3": 0.928, "4": 0.944, "5": 0.851, "6": 0.907}, "thermal_diffusivity_at_300_k_mm2_per_s": 0.43, "by_temperature_w_per_m_k": {"100 K": 0.393, "150 K": 0.579, "200 K": 0.718, "250 K": 0.821, "300 K": 0.898, "400 K": 1.0, "500 K": 1.07, "600 K": 1.11}}, "minimum_thermal_conductivity": {"method": "Cahill and Pohl's formula, for comparison, with the speeds of sound from Voigt's averages of VASP's r²SCAN+rVV10 elastic constants. For those a learned potential proposed how the ions follow a strain.", "known_error": "For about 75 oxides and nitrides, the value at 300 K was a median 1.0 times the measured one, and 0.7 to 1.6 for eight in ten. Such cells' Young's moduli average about a fifth under the measured ones, so the speeds are probably a tenth low.", "longitudinal_and_transverse_speeds_km_per_s": [7.15, 4.01], "at_300_k_w_per_m_k": 1.3, "at_high_temperature_w_per_m_k": 1.6}, "thermodynamics": {"method": "Our harmonic sums over the same r²SCAN+rVV10 modes of our DFT code, at constant volume.", "known_error": "They weren't checked against measurements. They leave out anharmonicity, expansion, the glass transition and the configurational entropy.", "heat_capacity_j_per_g_k": {"100 K": 0.194, "150 K": 0.315, "200 K": 0.42, "250 K": 0.507, "300 K": 0.579, "400 K": 0.684, "500 K": 0.752, "600 K": 0.797}, "vibrational_entropy_at_300_k_j_per_k_and_mole_of_atoms": 14.0, "zero_point_energy_mev_per_atom": 96.6}, "vibrations": {"method": "Our sums over the same harmonic r²SCAN+rVV10 modes and Allen–Feldman diffusivities of our DFT code, with the cells pooled. A participation ratio is 1 where all atoms share a mode's energy equally.", "known_error": "They weren't checked against measurements. In four cells of various glasses, VASP's wavenumbers agreed within about 5 cm⁻¹ (root mean square). So small a cell describes the lowest band poorly, and overstates a localised mode's participation ratio.", "columns": ["per cent of the modes", "their mean diffusivity in mm²/s", "per cent of the conductivity at 300 K", "their mean participation ratio at Γ", "per cent of the infrared intensity at Γ, by the Born charges of every cell"], "by_wavenumber_per_cm": {"0 to 100": [4.3, 0.822, 13.2, 0.15, 0.5], "100 to 200": [12.5, 0.549, 24.6, 0.27, 2.6], "200 to 300": [13.2, 0.474, 20.9, 0.45, 3.9], "300 to 400": [12.6, 0.421, 15.8, 0.46, 5.1], "400 to 500": [12.2, 0.367, 11.6, 0.43, 9.6], "500 to 600": [8.6, 0.304, 5.7, 0.38, 6.9], "600 to 700": [6.5, 0.245, 2.8, 0.3, 6.3], "700 to 800": [6.5, 0.177, 1.6, 0.24, 10.8], "800 to 900": [7.8, 0.186, 1.6, 0.2, 20.9], "900 to 1000": [7.0, 0.212, 1.2, 0.18, 16.1], "1000 to 1100": [5.3, 0.222, 0.7, 0.13, 10.4], "1100 to 1200": [2.6, 0.166, 0.2, 0.07, 5.2], "1200 to 1300": [0.7, 0.116, 0.0, 0.03, 1.6]}}, "dielectric_response": {"method": "Perturbation theory in r²SCAN+rVV10 by our DFT code, on a shifted 2×2×2 mesh, with the ions' part from the harmonic modes at Γ. One soft mode can dominate that part in a cell, so these are medians over every cell.", "known_error": "These weren't themselves checked against measurements. In 356 oxide cells both constants were a median 2% above those of a method in VASP, whose static constant erred by about 25% against measured oxides. That one was 1.6 to 1.8 times too high for five of nine films with much La or Zr, and only 0.4 to 0.6 of the four highest measured constants, those of Nb₂O₅, SrTa₂O₆, LaLuO₃ and a bismuth borate.", "electronic_dielectric_constant": 3.68, "static_dielectric_constant": 10.7, "mean_born_charges_e": {"N": -2.4, "O": -2.08, "Si": 3.23, "Y": 3.69}}, "run_times": ["r²SCAN+rVV10 relaxation, perturbation theory with a field and Allen–Feldman sums in our DFT code, 6 runs (98 to 100 atoms): 382 to 446 s each on 16 vCPUs (AMD EPYC, Intel Xeon)."]}